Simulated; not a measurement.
{"material": "amorphous Mg₃₅Si₃₀B₂₇Al₈ oxynitride with 20% N", "nominal_atomic_percent": {"Al": 3.42, "B": 11.53, "Mg": 14.95, "N": 11.46, "O": 45.83, "Si": 12.82}, "how_its_cells_were_made": "The learned potential PET-MAD-S 1.6 cooled 6 melts of about 101 atoms (starting temperature 3400 to 4100 K) at 94 to 110 K/ps, with its pressure corrected to DFT's, to 45% of their starting temperature, and then to 300 K in a few ps. VASP, in r²SCAN+rVV10 without spin, then relaxed each glass's atoms and volume at 0 K. Springs kept the hot anions from pairing. So fast a quench leaves more disorder than a real glass has, and the composition may really crystallise or unmix.", "caution": "Some of these results are doubtful; see the notes after them.", "cell": "Number 6 of 6. One cell's values scatter about the glass's.", "atoms_in_the_cell": {"Al": 4, "B": 12, "Mg": 15, "N": 12, "O": 47, "Si": 13}, "structure": {"method": "A learned potential's quench, last relaxed in r²SCAN+rVV10 by our DFT code.", "cubic_cell_side_angstrom": 10.661, "positions_angstrom": {"Al": [[3.24, 3.93, 8.74], [5.69, 8.67, 9.85], [4.45, 1.69, 5.51], [1.94, 7.1, 1.54]], "B": [[10.16, 3.83, 3.81], [0.4, 4.66, 1.77], [1.19, 7.72, 4.35], [9.02, 10.54, 6.49], [9.51, 4.31, 10.46], [0.97, 7.67, 8.85], [8.05, 10.53, 3.42], [10.2, 8.73, 1.06], [3.6, 7.65, 3.55], [2.6, 0.11, 5.8], [8.76, 5.01, 2.18], [6.3, 1.66, 3.2]], "Mg": [[9.92, 7.75, 6.65], [6.58, 8.04, 4.38], [0.52, 5.28, 6.76], [6.72, 0.85, 7.58], [7.52, 9.0, 1.22], [9.07, 2.1, 8.63], [1.94, 9.86, 10.61], [3.01, 4.38, 2.58], [5.28, 6.93, 1.65], [4.22, 9.97, 7.89], [4.21, 10.05, 3.45], [8.19, 4.85, 7.67], [6.14, 4.03, 4.61], [8.27, 6.89, 9.89], [1.58, 2.56, 4.23]], "N": [[8.64, 1.21, 6.71], [4.84, 8.05, 3.36], [6.38, 9.65, 8.49], [1.25, 1.11, 0.5], [0.91, 9.09, 9.0], [9.77, 4.84, 1.15], [9.15, 4.86, 3.56], [10.37, 2.98, 4.9], [2.29, 7.37, 3.38], [7.79, 3.68, 5.67], [3.36, 10.6, 1.71], [6.8, 6.01, 4.81]], "O": [[10.28, 9.97, 6.74], [5.72, 9.74, 0.66], [8.3, 7.68, 8.05], [3.13, 9.82, 5.06], [1.54, 5.36, 1.5], [0.87, 8.39, 1.1], [6.4, 5.57, 7.61], [1.1, 0.63, 3.16], [2.76, 2.48, 2.55], [7.13, 2.07, 9.07], [9.87, 9.88, 1.79], [6.25, 3.82, 0.13], [6.09, 7.95, 6.38], [10.02, 3.01, 10.17], [0.27, 1.1, 8.68], [2.55, 4.44, 7.13], [1.83, 6.98, 9.73], [2.69, 1.46, 5.44], [4.85, 5.03, 2.12], [3.73, 10.38, 9.75], [7.52, 9.29, 3.2], [5.22, 1.58, 0.34], [7.43, 0.99, 2.89], [4.3, 7.89, 9.02], [9.17, 8.11, 0.49], [2.54, 4.44, 4.49], [1.84, 3.22, 9.45], [0.3, 6.85, 8.02], [0.37, 8.8, 3.95], [0.48, 3.74, 2.79], [4.64, 2.88, 8.77], [4.62, 3.43, 5.62], [8.06, 9.5, 6.24], [0.87, 7.07, 5.45], [3.83, 5.3, 9.61], [9.25, 5.91, 6.13], [9.73, 3.54, 7.44], [6.57, 7.46, 0.18], [8.74, 4.99, 9.6], [3.55, 7.21, 0.78], [9.27, 0.08, 4.04], [5.03, 0.68, 6.73], [4.33, 5.99, 5.89], [2.17, 10.52, 7.13], [6.24, 3.02, 2.83], [7.42, 5.24, 1.89], [5.3, 1.15, 3.98]], "Si": [[3.43, 6.8, 9.83], [7.2, 8.67, 7.43], [8.3, 5.2, 5.03], [0.74, 10.33, 7.93], [0.82, 2.12, 9.95], [4.48, 0.15, 0.47], [2.16, 1.14, 1.89], [10.59, 10.17, 3.25], [5.9, 6.28, 6.29], [5.79, 2.58, 9.83], [3.45, 4.61, 5.79], [9.16, 2.76, 6.07], [6.16, 4.22, 1.66]]}}, "density": {"method": "The volume that VASP's r²SCAN+rVV10 gave after the learned potential's quench.", "known_error": "It was 4% from the measured density (root mean square) in 45 oxide glasses and dense films.", "g_per_cm3": 2.59}, "thermal_conductivity": {"method": "Calculated by the harmonic theory of Allen and Feldman, in r²SCAN+rVV10 without spin, by our plane-wave PAW DFT code. That relaxed the cell's atoms again at its volume, to 0.003 eV/Å, and found its force constants by perturbation theory, at 500 eV and Γ. They were interpolated to 4×4×4 wavevectors, with the long-ranged forces of the Born charges. A mode's diffusivity sums its couplings to the others by the heat flux, and we gave that sum's delta function a Gaussian's standard deviation of 1.5 meV, which is four spacings of the lower half of the modes. The modes have Bose–Einstein statistics, and the structure is frozen at every temperature. Anharmonicity, the long free paths of sound waves, any electrons' heat and a film's interfaces are left out.", "known_error": "It usually reads low, and it failed its check on films. For about 55 bulk oxide glasses at room temperature, it gave a median 0.8 of the measured value, and 0.65 to 1.1 for eight in ten. About a quarter of those were measured as diffusivities, which we multiplied by our own heat capacities. For 19 oxide and nitride films the median was 0.8 too, but that range was 0.5 to 1.6, and it predicted the changes between one laboratory's films no better than assuming none. In–Zn and In–Ga–Zn oxides read 0.45 to 0.75, and no oxide of Hf or Zr could be checked. Other temperatures are nearly unchecked, and the cold values can be much lower still, as Si₃N₄'s was at 100 K.", "at_300_k_w_per_m_k": 0.999, "along_x_y_and_z_at_300_k_w_per_m_k": [1.09, 0.957, 0.953], "by_temperature_w_per_m_k": {"100 K": 0.474, "150 K": 0.682, "200 K": 0.826, "250 K": 0.927, "300 K": 0.999, "400 K": 1.09, "500 K": 1.15, "600 K": 1.19}}, "dielectric_response": {"method": "Perturbation theory in r²SCAN+rVV10 by our DFT code, on a shifted 2×2×2 mesh, with the ions' part from the harmonic modes at Γ. One soft mode can dominate that part in a cell.", "known_error": "These weren't themselves checked against measurements. In 356 oxide cells both constants were a median 2% above those of a method in VASP, whose static constant erred by about 25% against measured oxides. That one was 1.6 to 1.8 times too high for five of nine films with much La or Zr, and only 0.4 to 0.6 of the four highest measured constants, those of Nb₂O₅, SrTa₂O₆, LaLuO₃ and a bismuth borate.", "electronic_dielectric_constant": 2.73, "static_dielectric_constant": 7.42, "mean_born_charges_e": {"Al": 2.7, "B": 2.11, "Mg": 2.03, "N": -2.0, "O": -1.75, "Si": 3.06}}, "notes_on_the_results": {"caution": ["In this cell, as last relaxed in r²SCAN+rVV10 by our DFT code, boron has only two neighbours within 2 Å at 1 of 12 sites. The learned potential's fast quench often leaves such atoms, which a real glass needn't have. In r²SCAN+rVV10, cells with them typically have a harmonic mode at 1,800 to 2,100 cm⁻¹, which cells without them lack."]}, "run_times": ["r²SCAN+rVV10 relaxation, perturbation theory with a field and Allen–Feldman sums in our DFT code (103 atoms): 436 s on 16 vCPUs (AMD EPYC)."]}